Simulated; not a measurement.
{"formula": "Y4SbS2", "space_group": "Cmcm", "property": "Bader charges", "method": {"name": "r²SCAN, with Bader's analysis of the density", "program": "our DFT code", "known_error": "In our tests on over 100 crystals, our DFT code's and VASP's mean charges of an element differed by 0.01 e in the median, and by about 0.3 e at most, in perchlorates, where our DFT code's match a calculation with all the electrons."}, "notes": ["Sites are numbered by element in the order of the structure's list, and are given only where an element's atoms differ by 0.05 e or more.", "A Bader charge is not an oxidation state: in a salt it's usually smaller, and in an alloy it also counts how the atoms share the space.", "Our own script averages the atoms' charges, and gives any maximum of the density on a bond between two like atoms of a non-metal or metalloid to those atoms.", "Electrons between the atoms, as in an electride, count as an atom's unless the density has a maximum there.", "The values leave out spin–orbit coupling."], "structure": {"cell": {"a": 4.055, "b": 12.889, "c": 13.283}, "sites": [["Y", "4a", 0, 0, 0], ["Y", "4c", 0, 0.4339, 0.25], ["Y", "8f", 0, 0.2653, 0.6152], ["Sb", "4c", 0, 0.1103, 0.25], ["S", "8f", 0, 0.3675, 0.0596]], "relaxed_in": "r²SCAN", "starting_structure": "a calculated one from the Alexandria database"}, "values": {"mean_charges_e": {"Y": 1.44, "Sb": -2.06, "S": -1.84}, "charges_of_unlike_sites_e": {"Y1": 1.62, "Y2": 1.42, "Y3": 1.35}, "mean_basin_volumes_Å3": {"Y": 18.7, "Sb": 43.2, "S": 27.7}}, "ground_state": {"method": "r²SCAN", "program": "our DFT code", "energy_above_hull_meV_per_atom": 10, "magnetic_order": "none"}, "run_times": {"this_property": ["Our DFT code, r²SCAN single point with Bader charges (14 atoms, 288 k-points): 15 s on 16 vCPUs (AMD EPYC)."]}}